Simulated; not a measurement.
{"formula": "Hf9W4Fe", "space_group": "P6_3/mmc", "property": "a calculation that gave no result", "of": {"calculation": "a Mössbauer calculation", "settings": {"element": "Fe"}}, "method": {"name": "a Mössbauer calculation, for the crystal as relaxed in r²SCAN", "program": "dft"}, "notes": ["The remaining notes are on the crystal's structure and ground state.", "r²SCAN puts the magnetic metals Cr, Fe and Co too low in energy beside many of their compounds, so one that has been made can seem unstable, most of all where that element is among its competing phases.", "r²SCAN can give a metal moments that are too large, or that the real one lacks, and can choose the wrong order."], "caution": "The crystal's structure or ground state is in some doubt; see the notes after the results.", "structure": {"cell": {"a": 8.68, "c": 8.441}, "sites": [["Hf", "6h", 0.5406, 0.0812, 0.25], ["Hf", "12k", 0.201, 0.402, 0.0592], ["W", "2a", 0, 0, 0], ["W", "6h", 0.8887, 0.7774, 0.25], ["Fe", "2c", "1/3", "2/3", 0.25]], "relaxed_in": "r²SCAN", "starting_structure": "a calculated one from the Materials Project"}, "ground_state": {"method": "r²SCAN", "program": "dft", "energy_above_hull_meV_per_atom": 45, "magnetic_order": "antiferromagnetic", "kind_of_order_is_decided_in_this_method": false}, "notes_on_the_results": {"notes": ["The electrons settled in another state when they were calculated again.", "The remaining notes are on the crystal's structure and ground state.", "The magnetic order is undecided, since the lowest states are too close to rank with confidence."]}, "run_times": {"this_calculation": ["r²SCAN single point with electric field gradients (56 atoms, 96 k-points, spin-polarised): 15 min on 32 vCPUs (AMD EPYC).", "r²SCAN single point with electric field gradients, 3 runs (56 atoms, 45 k-points, spin-polarised): 15 to 21 min each on 16 vCPUs (AMD EPYC), summing to 51 min.", "Together these used 22 vCPU-hours."]}}